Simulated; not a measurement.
{"formula": "Y2MgPdO6", "space_group": "P2_1/c", "property": "electric field gradients and quadrupole couplings", "method": {"name": "r²SCAN", "program": "dft", "known_error": "In our tests on 74 crystals, 83 quadrupole couplings of various elements lay typically 10% from the measured ones, and within 25% four times in five, though small ones can be far off."}, "notes": ["The gradients are for atoms at rest. Vzz is the tensor's principal value of largest size. A coupling is the size of eQVzz/h, for the isotope's tabulated quadrupole moment Q (Stone, IAEA, INDC(NDS)-0833, 2021). A site's number counts its element's sites in the structure's order.", "The remaining notes are on the crystal's structure and ground state.", "In our tests on compounds of Rh, Ir, Pd, Pt or Au with oxygen or a halogen, the gap in r²SCAN was typically 30 to 50% narrower than HSE06's, which may itself be too wide."], "caution": "Some of these results are doubtful; see the notes after them.", "values": {"sites": {"Y": {"Vzz_1e21_V_per_m2": -8.21, "asymmetry": 0.46}, "Mg": {"Vzz_1e21_V_per_m2": -0.37, "asymmetry": 0.81, "Vzz_axis": "at 18° to its shortest bond (to O)", "isotope": "25Mg", "quadrupole_coupling_size_MHz": 1.79, "highest_NQR_line_MHz": 0.49}, "Pd": {"Vzz_1e21_V_per_m2": null}, "O1": {"Vzz_1e21_V_per_m2": 11.3, "asymmetry": 0.13, "isotope": "17O", "quadrupole_coupling_size_MHz": 6.98, "highest_NQR_line_MHz": 2.09}, "O2": {"Vzz_1e21_V_per_m2": 11.1, "asymmetry": 0.19, "isotope": "17O", "quadrupole_coupling_size_MHz": 6.86, "highest_NQR_line_MHz": 2.04}, "O3": {"Vzz_1e21_V_per_m2": 11.4, "asymmetry": 0.24, "isotope": "17O", "quadrupole_coupling_size_MHz": 7.07, "highest_NQR_line_MHz": 2.1}}}, "structure": {"cell": {"a": 5.297, "b": 5.638, "c": 9.262, "beta": 124.62}, "sites": [["Y", "4e", 0.2697, 0.0723, 0.7491], ["Mg", "2a", 0, 0, 0], ["Pd", "2d", 0.5, 0, 0.5], ["O", "4e", 0.1364, 0.044, 0.2532], ["O", "4e", 0.2502, 0.6927, 0.0576], ["O", "4e", 0.3743, 0.1991, 0.06]], "relaxed_in": "r²SCAN", "starting_structure": "a calculated one from the Alexandria database"}, "ground_state": {"method": "r²SCAN", "program": "dft", "energy_above_hull_meV_per_atom": 10, "magnetic_order": "none"}, "notes_on_the_results": {"notes": ["In 10²¹ V/m², Vzz comes out as +1.36 (asymmetry 0.91) at Pd. That isn't given as a value, since it's what is left of large parts that cancel, on which our codes have disagreed.", "Where the asymmetry is near 1, Vzz's sign and axis say little."]}, "run_times": {"this_property": ["r²SCAN single point with electric field gradients (20 atoms, 180 k-points): 7 s on 16 vCPUs (AMD EPYC)."]}}